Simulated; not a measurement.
{"formula": "LaAsS", "space_group": "Pnma", "property": "electron–phonon coupling and superconductivity", "method": {"name": "An attempt at harmonic phonons and their coupling to the electrons by linear response in r²SCAN, without spin–orbit coupling", "program": "dft", "known_error": "In our tests on 39 superconductors it gave 0.3 to 5.5 times the measured transition temperature, and typically 1.3 times, on 20 its λ was typically 1.5 times the value inferred from experiment, and a few metals that hardly superconduct, or don't, got transitions of up to 12 K."}, "caution": "The crystal's structure or ground state is in some doubt; see the notes after the results.", "structure": {"cell": {"a": 17.784, "b": 3.975, "c": 4.083}, "sites": [["La", "4c", 0.1464, 0.25, 0.2305], ["As", "4c", 0.0025, 0.25, 0.6965], ["S", "4c", 0.3142, 0.25, 0.2335]], "relaxed_in": "r²SCAN", "starting_structure": "a calculated one from the Materials Project"}, "values": {"electron_phonon_coupling_lambda": null, "superconducting_temperature_K": null}, "ground_state": {"method": "r²SCAN", "program": "dft", "energy_above_hull_meV_per_atom": 0, "magnetic_order": "none"}, "notes_on_the_results": {"notes": ["No value is given. On its mesh of k-points, and without spin–orbit coupling, r²SCAN gives it a gap of about 0.5 eV, so the linear response wasn't started. The crystal may be a semiconductor, or a semimetal whose small pockets that mesh misses.", "The remaining notes are on the crystal's structure and ground state.", "Learned potentials relaxed some other structures of this formula and put them higher, and DFT didn't calculate them, so one may still be lower.", "The ground state's bands, in r²SCAN, touch or overlap only slightly, and that functional can close a real gap."]}, "run_times": {"this_property": ["r²SCAN single point, 3 runs (12 atoms): from 5 s (32 k-points) to 13 s (192 k-points) on 4 vCPUs, summing to 29 s.", "r²SCAN relaxation (12 atoms, 64 k-points, 5 steps): 12 s on 4 vCPUs (Intel Xeon 6975P-C).", "Together these used 2.7 vCPU-minutes."]}}